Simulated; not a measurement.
{"formula": "AgRuO4", "space_group": "I4_1/a", "property": "relaxed structure and formation energy", "method": {"name": "r²SCAN", "program": "dft", "known_error": "On oxides and halides in our tests, it missed measured formation enthalpies by 0.07 eV per atom and volumes by 1% on average. Its competing phases and elements may have used any of our builds. Put on one zero, their energies agreed within 0.13 meV per atom in nine of ten, but about one magnetic run in fifty ended in another state."}, "notes": ["A learned potential took the relaxation's first steps, and DFT finished it. No distortion of lower symmetry was looked for, except any that an order of spins or orbitals brings, so the crystal may be unstable against one.", "The hull is built from a list of measured and predicted phases of these elements, in the same method. Most of those were relaxed by a learned potential and then loosely by DFT, which in a few left the potential's cell as it was.", "In our tests the cohesive energies of 22 transition metals missed by 0.4 eV per atom on average, and a compound carries its elements' errors in proportion.", "The states at the Fermi level are averaged over about 0.1 eV.", "The formation energy is relative to fcc Ag, hcp Ru and O₂ molecules.", "Our list of phases has no other structure of this formula, so none was compared.", "The relaxed crystal is itself among the listed phases, one from the Materials Project.", "Without a U, r²SCAN can turn an insulating oxide or halide with moments into a metal.", "r²SCAN can give a metal moments that are too large, or that the real one lacks, and can choose the wrong order."], "caution": "Some of these results are doubtful; see the notes after them.", "values": {"formation_energy_eV_per_atom": -0.662, "energy_above_hull_meV_per_atom": 15, "cohesive_energy_eV_per_atom": 4.08, "band_gap_eV": 0.0, "states_at_fermi_level_per_eV_per_atom": 0.41, "unenhanced_sommerfeld_coefficient_mJ_per_K2_per_mol_of_atoms": 0.98, "density_g_per_cm3": 5.85, "volume_Å3_per_atom": 12.92, "magnetic_order": "antiferromagnetic", "kind_of_order_is_decided_in_this_method": true, "net_moment_μB_per_formula_unit": 0.0, "dimensions_of_bonding": 3, "is_polar": false, "nearest_neighbours_Å": {"Ru–O": 1.74, "Ag–O": 2.42}, "neighbours": {"Ag": "8 O (4 at 2.42 and 4 at 2.52 Å) [AgO₈ triangular dodecahedron]", "Ru": "4 O at 1.74 Å [RuO₄ tetrahedron, angles 107 to 115°]", "O": "1 Ru at 1.74 Å and 2 Ag at 2.42 and 2.52 Å"}, "shortest_distances_of_other_pairs_Å": {"Ag–Ru": 3.63, "Ag–Ag": 3.9, "Ru–Ru": 3.9}, "lowest_mixture_of_other_formulas": [{"formula": "Ag2Ru2O7", "space_group": "Fd-3m", "share_of_atoms": 0.917, "formation_energy_eV_per_atom": -0.737, "structure_is_by_analogy": true}, {"formula": "O2", "space_group": "C2/m", "share_of_atoms": 0.083, "formation_energy_eV_per_atom": -0.028, "structure_is_from": "the Materials Project"}], "energy_above_that_mixture_meV_per_atom": 15}, "structure": {"origin_choice": 2, "cell": {"a": 5.134, "c": 11.762}, "sites": [["Ag", "4a", 0, 0.25, 0.125], ["Ru", "4b", 0, 0.25, 0.625], ["O", "16f", 0.1514, 0.0077, 0.7047]], "relaxed_in": "r²SCAN", "before_relaxation": {"source": "a calculated one from the Materials Project", "space_group": "I4_1/a", "origin_choice": 2, "cell": {"a": 5.13, "c": 11.628}, "sites": [["Ag", "4a", 0, 0.25, 0.125], ["Ru", "4b", 0, 0.25, 0.625], ["O", "16f", 0.1531, 0.0065, 0.7056]]}}, "notes_on_the_results": {"notes": ["Through its 8 O, Ag shares edges with 4 Ag, and corners with 8 Ru. Through its 4 O, Ru shares corners with 8 Ag.", "In its magnetic order, a distortion strains the crystal by up to 0.3%, which is averaged out in the structure that is given."]}, "run_times": {"relaxation_and_ground_state": ["r²SCAN single point, 10 runs (12 atoms): from 7 s (128 k-points, light settings) to 29 s (128 k-points, spin-polarised, light settings) on 4 vCPUs (AMD EPYC), summing to 2.8 min.", "r²SCAN single point, 7 runs: from 7 s (12 atoms, 600 k-points) to 24 s (24 atoms, 64 k-points, spin-polarised, light settings) on 16 vCPUs (AMD EPYC), summing to 1.9 min.", "r²SCAN relaxation, 5 runs (spin-polarised): from 31 s (12 atoms, 243 k-points, 8 steps) to 72 s (24 atoms, 300 k-points, 2 steps) on 16 vCPUs (AMD EPYC), summing to 3.9 min.", "r²SCAN single point with band energies (24 atoms, 300 k-points, bands at 409 k-points, spin-polarised): 2.1 min on 16 vCPUs (AMD EPYC).", "Together these used 2.3 vCPU-hours."]}}